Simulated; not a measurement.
{"formula": "RbH", "space_group": "Fm-3m", "property": "relaxed structure and ground state", "method": {"name": "PBE0", "program": "dft", "in_general": "The crystal is relaxed with density functional theory in a plane-wave PAW code, using PBE0, a hybrid functional with a quarter of exact exchange, with spin. DFT starts from a learned potential's guess (PET-MAD or PET-OMat) where that lies near the starting structure, and from the starting structure too where the guess goes far. A few collinear magnetic orders are tried wherever a moment survives, and the relaxation keeps the starting symmetry unless such an order lowers it. All this is at 0 K, for perfectly ordered crystals, without zero-point energy, spin–orbit coupling, a Hubbard U or long-range dispersion forces. Here r²SCAN relaxes each crystal first and searches its magnetic orders. PBE0 then relaxes it again on a coarser k-mesh, and its energy is corrected to the usual mesh by the change that r²SCAN shows between the two. In HSE06, where we tested it, that leaves an error of about 2 meV per atom in an insulator, and up to 20 in a metal. Where both functionals give a crystal no moments and a gap of over 0.15 eV, and r²SCAN shows that the coarser mesh displaces its structure, that is corrected in the same way."}, "structure": {"cell": {"a": 6.017}, "sites": [["Rb", "4a", 0, 0, 0], ["H", "4b", 0.5, 0.5, 0.5]], "relaxed_in": "PBE0", "starting_structure": "a measured one, of the deuterated compound, from the Crystallography Open Database", "before_relaxation": {"space_group": "Fm-3m", "cell": {"a": 6.026}, "sites": [["Rb", "4a", 0, 0, 0], ["H", "4b", 0.5, 0.5, 0.5]]}}, "values": {"volume_Å3_per_atom": 27.23, "density_g_per_cm3": 2.64, "formation_energy_eV_per_atom": -0.202, "band_gap_eV": 4.62, "least_direct_gap_eV": 4.62, "magnetic_order": "none"}, "measured": ["Measured at 298 K: a = 6.026 Å (Fahlquist et al., Journal of the American Chemical Society, 2011; COD 4106785). That crystal had deuterium in place of hydrogen. The relaxed volume is 0.5% smaller."], "notes_on_the_results": {"notes": ["Relaxed RbH: space group Fm-3m, 2 atoms in the primitive cell, 27.23 Å³ per atom, 2.64 g/cm³", "Neighbours: Rb has 6 H at 3.01 Å [RbH₆ octahedron]. H has 6 Rb at 3.01 Å.", "Formation energy: −0.202 eV per atom, from bcc Rb (space group Im-3m) and H₂ molecules.", "Magnetism: no moments.", "r²SCAN had relaxed the crystal to 27.06 Å³ per atom.", "Band gap (PBE0): 4.62 eV, direct, at L. On this structure r²SCAN's gap is 3.33 eV, and direct."]}, "run_times": {"this_calculation": ["r²SCAN single point, 3 runs (2 atoms): from 2 s (6×6×6 k-mesh, spin-polarised) to 2 s (4×4×4 k-mesh) on 4 vCPUs (AMD EPYC), summing to 6 s.", "r²SCAN relaxation, 2 runs (2 atoms): 3 s (6×6×6 k-mesh, 5 steps) and 9 s (9×9×9 k-mesh, 2 steps) on 4 vCPUs (AMD EPYC).", "PBE0 relaxation (2 atoms, 4×4×4 k-mesh, 4 steps): 5 s on 16 vCPUs (AMD EPYC).", "r²SCAN single point with band energies, 2 runs (2 atoms, 6×6×6 k-mesh): 2 s (bands at 3 k-points) and 3 s (bands at 47 k-points) on 4 vCPUs (AMD EPYC).", "PBE0 single point with band energies (2 atoms, 5×5×5 k-mesh, bands at 1 k-point): 6 s on 16 vCPUs (Intel Xeon).", "Together these used 4.5 vCPU-minutes."]}}